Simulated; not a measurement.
{"formula": "MnFeNi4", "space_group": "C2/m", "property": "plasma frequency and Fermi velocity", "method": {"name": "r²SCAN", "program": "The DFT code and BoltzTraP2 26.3.1", "known_error": "In our tests on 28 metals, its plasma frequencies missed the measured ones by 13% in the median and were mostly too high, most of all in the magnets Fe and FeSn, at 1.7 and 2.6 times the measured."}, "notes": ["BoltzTraP2 interpolated the bands from 2341 irreducible k-points. The sums over the Fermi surface are at 300 K, without spin–orbit coupling. The plasma frequency is Drude's, unscreened. All electrons are taken to have one mean free path λ, which isn't calculated. Correlations that make electrons heavier are left out.", "These are the figures of the magnetic order that is given, and can change much with that order.", "The remaining notes are on the crystal's structure and ground state.", "r²SCAN puts the magnetic metals Cr, Fe and Co too low in energy beside many of their compounds, so one that has been made can seem unstable, most of all where that element is among its competing phases.", "r²SCAN can give a metal moments that are too large, or that the real one lacks, and can choose the wrong order."], "values": {"plasma_frequency_eV": 5.46, "rms_fermi_velocity_1e5_m_per_s": 4.91, "resistivity_times_mean_free_path_1e-16_ohm_m2": 10.8, "lowest_plasma_frequency_eV": 5.3, "highest_plasma_frequency_eV": 5.65, "resistivity_times_mean_free_path_along_best_axis_1e-16_ohm_m2": 10.3, "resistivity_times_mean_free_path_along_worst_axis_1e-16_ohm_m2": 11.1, "spin_polarisation_of_current_percent": 71}, "structure": {"cell": {"a": 8.168, "b": 3.35, "c": 5.221, "beta": 108.62}, "sites": [["Mn", "2a", 0, 0, 0], ["Fe", "2c", 0, 0, 0.5], ["Ni", "4i", 0.3328, 0, 0.6592], ["Ni", "4i", 0.3343, 0, 0.1739]], "relaxed_in": "r²SCAN", "starting_structure": "a calculated one from the Alexandria database"}, "ground_state": {"method": "r²SCAN", "program": "dft", "energy_above_hull_meV_per_atom": 95, "magnetic_order": "ferromagnetic"}, "notes_on_the_results": {"notes": ["The plasma frequency is 5.65 eV at 8° from c, 5.44 at 8° from the normal to the bc plane and 5.30 along b, with a root mean square of 5.46.", "The resistivity times λ is 10.3 × 10⁻¹⁶ Ω m² at 6° from [10−1], 10.9 along b and 11.1 at 20° from the normal to the ab plane, with a harmonic mean of 10.8.", "The mean plasma frequency is 5.06 eV for the majority spin and 2.07 eV for the minority spin, which add in squares. In these sums the two spins have 0.16 and 0.38 states per eV and atom, with root-mean-square velocities of 8.43 and 2.21 × 10⁵ m/s. With one relaxation time, the current's spin polarisation is 71%, in favour of the majority spin."]}, "run_times": {"this_property": ["r²SCAN single point with band energies, 9 runs (6 atoms, 1,280 k-points, spin-polarised): from 13 s to 36 s (both of those: bands at 585 k-points) on 16 vCPUs, summing to 2.8 min.", "BoltzTraP2, band interpolation and Boltzmann transport, 3 runs (6 atoms, 12 bands): from 40 s (853 irreducible k-points) to 68 s (2,341 irreducible k-points) on 4 vCPUs (AMD EPYC), summing to 2.5 min.", "Together these used 55 vCPU-minutes."]}}